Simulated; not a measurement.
{"formula": "BaLaCu2Sb2", "space_group": "P-3m1", "property": "orbital make-up of the electronic states", "method": {"name": "r²SCAN+rVV10, with Löwdin's projections of the states", "program": "our DFT code", "known_error": "In our tests on 61 crystals, our DFT code and VASP agreed within 0.05 eV on a centre and 1 point on a share nine times in ten, but another choice of orbitals often changes a share by 10 to 60% of itself, and typically moves a centre by 0.1 eV, or by 0.3 for an early metal's d and 0.7 for a metal's p."}, "notes": ["Our DFT code projects the states on free atoms' orbitals, made orthogonal by Löwdin's method, and our own script averages over energy, so counts and shares are approximate.", "A shell's centre is the mean energy of the middle 80% of its filled states, over all its element's atoms, and its marks are the means around their 10% and 90% points. Its count includes its share of the bonds, so a formally empty shell has one too.", "Energies are from the Fermi level, and states are counted down to −12 eV, or −17 for Ba 5p, La 5d, Sb 5s and Sb 5p. A shell may have gaps between its marks, so its centre is a mean and needn't be a level. Weight in a distant band can pull a mark far out, and the centre too.", "Densities of states are of both spins, and are converged to about 5%, except beside narrow peaks and in dips. Those at the Fermi level are averaged over about 0.1 eV, so beside a steep edge they take in its tail.", "The rest of the states lies in shells that aren't named, such as most elements' outer s, or in no orbital, as between the atoms. Most metals' empty p shells aren't projected on, so their neighbours' counts and shares take in part of that weight.", "The empty d shell of Ba is projected on for the shares, and not for the counts.", "The d shells of Ba and La are wide enough to take in part of the neighbours' states, so their weight in the filled states and at the Fermi level can be too high.", "The f shell of La is empty in the free atom, so its count is mixed in from other states, and its weight in the filled states and at the Fermi level depends much on the projection.", "These states are calculated without spin–orbit coupling, which would split Ba 5p and Sb 5p."], "values": {"filled_shells": {"Ba 5p": {"electrons_per_atom": 6.0, "centre_eV": -14.23, "lower_mark_eV": -14.4, "upper_mark_eV": -13.8}, "La 5d": {"electrons_per_atom": 2.3, "centre_eV": -2.42, "lower_mark_eV": null, "upper_mark_eV": -0.2}, "La 4f": {"electrons_per_atom": 0.2, "centre_eV": -2.11, "lower_mark_eV": -4.8, "upper_mark_eV": -0.3}, "Cu 3d": {"electrons_per_atom": 9.8, "centre_eV": -3.36, "lower_mark_eV": -4.0, "upper_mark_eV": -2.5}, "Sb 5s": {"electrons_per_atom": 1.6, "centre_eV": -9.87, "lower_mark_eV": -10.3, "upper_mark_eV": -7.1}, "Sb 5p": {"electrons_per_atom": 4.2, "centre_eV": -2.97, "lower_mark_eV": -5.0, "upper_mark_eV": -1.4}}, "states_at_the_fermi_level_per_eV_per_atom": 0.5, "mean_states_per_eV_per_atom_in_ranges_from_the_fermi_level": {"−1.5 to 0 eV": 0.25, "−0.3 to 0 eV": 0.37, "0 to 0.3 eV": 0.67, "0 to 1.5 eV": 0.49}, "shares_at_the_fermi_level_percent": {"La 5d": 47, "Ba 5d": 25, "Sb 5p": 7, "Cu 3d": 3, "La 4f": 3, "the rest": 14}, "states_at_the_fermi_level_per_eV_per_atom_of_its_element": {"Ba 5d": 0.73, "La 5d": 1.41, "La 4f": 0.09, "Cu 3d": 0.047, "Sb 5s": 0.003, "Sb 5p": 0.11}}, "structure": {"cell": {"a": 4.461, "c": 9.239}, "sites": [["Ba", "1a", 0, 0, 0], ["La", "1b", 0, 0, 0.5], ["Cu", "2d", "1/3", "2/3", 0.289], ["Sb", "2d", "1/3", "2/3", 0.7368]], "relaxed_in": "r²SCAN+rVV10", "starting_structure": "a calculated one from the Alexandria database"}, "ground_state": {"method": "r²SCAN+rVV10", "program": "our DFT code", "energy_above_hull_meV_per_atom": 51, "magnetic_order": "none"}, "notes_on_the_results": {"notes": ["Part of La 5d lies far down, among the s bands, which pull its lower mark down to −7.3 eV, so that isn't given as a value.", "Within 1.5 eV of the Fermi level the density of states, per eV and atom and averaged over about 0.1 eV, is highest (0.97) at the upper end of that range. Within 1.5 eV of the Fermi level it is lowest (0.098) at −0.75 eV."]}, "run_times": {"this_property": ["Our DFT code, r²SCAN+rVV10 single point with density of states, 2 runs (6 atoms, 324 k-points, 2,023-point k-mesh for the density of states): 14 to 20 s each on 16 vCPUs (AMD EPYC).", "Of these, the runs added for the analysis of the shells (methods run: r²SCAN+rVV10) used 5.3 vCPU-minutes.", "Of these, the runs added for the analysis of the Fermi level (methods run: r²SCAN+rVV10) used 3.7 vCPU-minutes.", "A calculation may also rest on runs that weren't added for it."]}}